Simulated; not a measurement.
{"formula": "Ag2SnTeSe2", "space_group": "Cmc2_1", "property": "Mössbauer parameters", "of": {"nucleus": "119Sn"}, "method": {"name": "r²SCAN+rVV10", "program": "dft", "known_error": "In our tests its isomer shifts missed 27 measured ones by 0.12 mm/s on average, and its splittings were typically a quarter off, and too large for tin(II)."}, "notes": ["The parameters are for atoms at rest. The splitting has the sign of eQVzz, for the excited nucleus's tabulated quadrupole moment Q of −132 mb (Stone, IAEA, INDC(NDS)-0833, 2021).", "The isomer shift is against CaSnO₃ or SnO₂, from the density at the nucleus by a straight line that is fitted to measured shifts. How well it ranks similar crystals hasn't been tested.", "Spin–orbit coupling is left out, which can move the gradients at and beside Sn and Te. In our tests it moved some heavy elements' by next to nothing, and Bi's in Bi₂Se₃ by over half.", "The remaining notes are on the crystal's structure and ground state.", "The ground state's two gaps alone don't show whether spin–orbit coupling has inverted the bands.", "r²SCAN+rVV10 puts Cu's and Ag's filled d levels too high, so such a compound's gap is typically 0.6 to 1.1 eV too narrow, and can close."], "structure": {"cell": {"a": 12.779, "b": 7.556, "c": 7.248}, "sites": [["Ag", "8b", 0.1723, 0.1536, 0], ["Sn", "4a", 0, 0.3169, 0.453], ["Te", "4a", 0, 0.3264, 0.8441], ["Se", "8b", 0.1683, 0.1681, 0.3607]], "relaxed_in": "r²SCAN+rVV10", "starting_structure": "a calculated one from the Alexandria database"}, "values": {"sites": {"Sn": {"isomer_shift_mm_per_s": 1.83, "quadrupole_splitting_mm_per_s": 0.9, "Vzz_1e21_V_per_m2": -9.89, "asymmetry": 0.79, "Vzz_axis": "along a"}}}, "ground_state": {"method": "r²SCAN+rVV10", "program": "dft", "energy_above_hull_meV_per_atom": 61, "magnetic_order": "none"}, "notes_on_the_results": {"notes": ["By Löwdin's projections, Sn's valence shell holds 1.34 s and 2.13 p electrons, of which the p orbital along the axis of Vzz holds 0.71 electrons, and the two across it 0.71 each on average. These counts move charge from anions to cations, so they compare only between sites with like neighbours, and to about 0.03 electron. So small an imbalance says little about the gradient. In a few test crystals an s electron was worth about +3.6 mm/s of shift, and a p electron −0.4."]}, "run_times": {"this_property": ["r²SCAN+rVV10 single point with electric field gradients (12 atoms, 5×5×5 k-mesh): 25 s on 4 vCPUs (AMD EPYC).", "r²SCAN+rVV10 single point (12 atoms, 5×5×5 k-mesh): 37 s on 4 vCPUs (AMD EPYC).", "Together these used 4.1 vCPU-minutes."]}}